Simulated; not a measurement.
{"formula": "Rb2K2BeAs2", "space_group": "R-3m", "property": "lattice thermal conductivity", "of": {"temperature_K": 600}, "method": {"name": "the phonons' Boltzmann equation with three-phonon, four-phonon and isotope scattering, and wave-like tunnelling between branches, on forces from r²SCAN+rVV10", "program": "The DFT code, phono3py 4.13 and FourPhonon 1.3, with our own scripts for the force constants", "known_error": "In our tests near 300 K, some in PBEsol, crystals that were too anharmonic for this method or had imaginary modes came out at 0.3 to 4 times the measured value."}, "notes": ["The crystal is taken as perfectly ordered, and any mixing of its elements on one kind of site, as in a solid solution, would usually lower the conductivity, and greatly if their masses differ widely.", "Wavevectors q are in the reciprocal axes of the conventional cell.", "The remaining notes are on the crystal's structure and ground state.", "The gap in r²SCAN+rVV10 is typically 20 to 30% too narrow, by our tests."], "caution": "Some of these results are doubtful; see the notes after them.", "values": {"conductivity_W_per_m_K": null}, "structure": {"cell": {"a": 5.701, "c": 26.713}, "sites": [["Rb", "6c", 0, 0, 0.2079], ["K", "6c", 0, 0, 0.373], ["Be", "3a", 0, 0, 0], ["As", "6c", 0, 0, 0.0774]], "relaxed_in": "r²SCAN+rVV10", "starting_structure": "a calculated one from the Open Quantum Materials Database"}, "ground_state": {"method": "r²SCAN+rVV10", "program": "dft", "energy_above_hull_meV_per_atom": 2, "magnetic_order": "none"}, "notes_on_the_results": {"notes": ["The conductivity isn't settled, since in displacements as large as thermal motion's at 600 K the cubic forces are 35.3% of the harmonic ones, and we trust force constants of the lattice at rest only up to 30%. The fitted force constants give no imaginary phonon.", "Its phonons' widths are on average 8.7% of their frequencies, where we trust this perturbation theory only up to 8%. Without four-phonon scattering, whose calculated rates are unsure once they are so high, the mean width would be 4.4%. The solution itself came to 0.57 W/(m K), as a mean over directions. That and the figures below may be far off, and count as no values. In our tests, crystals that were too anharmonic mostly came out at 0.4 to 0.9 times their measured conductivities, but CuI at 4 times. The force constants were fitted to the forces in 114 randomly displaced supercells, with Born charges found by perturbation theory with r²SCAN.", "By direction, the solution came to 0.57 W/(m K) in the plane of a and b, and 0.57 along c.", "The heat capacity is 1.13 MJ/(m³ K). In displacements as large as classical thermal motion's, the cubic forces are 35% of the harmonic ones. The strongest bonds set that figure, which says little of a loosely held atom. Over all the modes, most of which carry little heat, the phonons' widths are on average 8.7% of their frequencies, and would be 4.4% without four-phonon scattering. Four-phonon collisions make 25% of the scattering of those that carry the heat.", "Half of the heat is carried by phonons below 33 cm⁻¹, and nine tenths below 76, in a spectrum that reaches 809 and whose widest gap runs from 317 to 782. Half is carried by free paths of over 4.8 nm, in modes that hold 2.3% of the heat capacity. Half is carried by phonons that are faster than 1.6 km/s, and half by those that live longer than 2.6 ps. These medians follow whichever modes still carry the heat, so more scattering can raise them.", "By frequency, in steps of 10 cm⁻¹ from zero, the shares of the heat are 7, 21, 18, 17, 14, 8, 3, 5 and 4%, with 4% above 90. By branch, counted from the lowest at each wavevector, the first 6 carry 23, 24, 21, 9, 8 and 2%, and the other 15 together 13%.", "These are the 8 modes with the largest shares of the heat on this mesh of 1,521 wavevectors, each with its number of equivalent wavevectors, its frequency, speed and lifetime, and their joint share: branch 3 at q = (1/13, 0, 0), ×6, 17 cm⁻¹, 3.2 km/s, 15 ps, 4.6%; branch 2 at q = (1/13, 0, 0), ×6, 10 cm⁻¹, 1.8 km/s, 29 ps, 2.9%; branch 3 at q = (0, 1/13, 1/3), ×6, 19 cm⁻¹, 3.0 km/s, 8.6 ps, 1.9%; branch 1 at q = (1/13, 0, 1/3), ×6, 9 cm⁻¹, 1.6 km/s, 27 ps, 1.6%; branch 2 at q = (1/13, 0, 1/3), ×6, 15 cm⁻¹, 2.3 km/s, 13 ps, 1.6%; branch 2 at q = (1/13, 1/13, 1/3), ×12, 18 cm⁻¹, 2.3 km/s, 6.1 ps, 1.3%; branch 3 at q = (1/13, 0, 1/3), ×6, 20 cm⁻¹, 3.0 km/s, 6.0 ps, 1.3%; branch 1 at q = (1/13, 0, 0), ×6, 6 cm⁻¹, 1.1 km/s, 33 ps, 1.3%. The modes nearest Γ also stand for the longer waves that the mesh misses, so their shares, and those of the lowest frequencies, depend on the mesh. The four-phonon rates are sampled at random, so the lifetime and share of a mode that is scattered mostly that way can be far off.", "It would be the same with one isotope of each element, and 2% lower by relaxation times, which treat every collision as resisting the flow. Tunnelling between modes gives 25% of it, or 0.14 W/(m K), which is left out of the shares of the heat above. Our own correction for the longest sound waves, which phono3py's mesh samples poorly, gives 6% of the conductivity. In grains of 100 nm, whose walls scatter every phonon, it is 0.52 W/(m K), or 91% as much. That includes 0.14 W/(m K) of tunnelling, which was calculated again with the walls' scattering added to the modes' widths. Of the heat in those grains, tunnelling aside, half is carried below 34 cm⁻¹ and nine tenths below 78, and the lowest three branches carry 65%. Tunnelling isn't calculated again for the mean value with one isotope of each element, but is held at 0.14 W/(m K). No value is given without four-phonon scattering, since it came out over three times as high or unphysical, as can happen where a mode has almost no three-phonon decay on the mesh.", "By the fitted force constants, the lowest optical mode at Γ is 33 cm⁻¹, moving the atoms mostly perpendicular to c, with 53% of its kinetic energy on As, 37% on Rb and 10% on K; and the lowest mode of the waves that double the cell, at q = (0, 0, 3/2), is 15 cm⁻¹, moving the atoms mostly perpendicular to c, with 48% of its kinetic energy on Rb and 44% on As. Under 40 cm⁻¹ the fit can be off by tens of cm⁻¹, and can hide a weak instability. A mode can be low because its atoms are heavy, so these shares needn't show which atom is held most loosely.", "At 600 K its phonons are strongly damped. Heat then also shifts their frequencies, which is left out, and can change the value by a third or more.", "A separate calculation of its harmonic spectrum, by frozen waves, found no imaginary mode at its own wavevectors."]}, "run_times": {"this_property": ["Drawing of randomly displaced supercells: 1 s on 4 vCPUs (AMD EPYC).", "r²SCAN+rVV10 single point, 84 runs: from 5 s (21 atoms, 12 k-points) to 29 s (35 atoms, 6 k-points) on 16 vCPUs, summing to 20 min.", "r²SCAN+rVV10 single point, 34 runs: from 17 s (21 atoms, 2×2×2 k-mesh) to 32 s (28 atoms, 6 k-points) on 4 vCPUs (Intel Xeon), summing to 13 min.", "r²SCAN DFPT permittivity and Born charges with their ground state (7 atoms, 108 k-points, further k-points of its own for the field's response): 29 s on 16 vCPUs (Intel Xeon).", "phono3py and FourPhonon, phonon Boltzmann transport with three-phonon scattering and randomly sampled four-phonon processes, after a fit of force constants to given forces (7 atoms, 1,521 three-phonon q-points): 3.1 min on 16 vCPUs (Intel Xeon).", "Together these used 7.2 vCPU-hours."]}}